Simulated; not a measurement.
{"formula": "Bi2Se3", "space_group": "R-3m", "property": "relaxed structure and ground state", "method": {"name": "LAK", "program": "VASP 6.6.1", "in_general": "The crystal is relaxed with density functional theory in VASP, a plane-wave PAW code, using LAK, a meta-GGA functional, with spin. DFT starts from a learned potential's guess (PET-MAD or PET-OMat) where that lies near the starting structure, and from the starting structure too where the guess goes far. A few collinear magnetic orders are tried wherever a moment survives, and the relaxation keeps the starting symmetry unless such an order lowers it. All this is at 0 K, for perfectly ordered crystals, without zero-point energy, spin–orbit coupling, a Hubbard U or long-range dispersion forces. VASP gives the energies, forces and stresses, and our own optimiser moves the atoms and the cell, with the stress corrected for the finite cutoff.", "caveats": ["Spin–orbit coupling, which is left out, may narrow or close this gap. In our tests on 266 insulators with bismuth, pooled over methods from PBE and r²SCAN to hybrids and G₀W₀, it took 0.45 eV off the gap in the median, and up to 1.7."]}, "values": {"volume_Å3_per_atom": 31.93, "density_g_per_cm3": 6.81, "formation_energy_eV_per_atom": -0.336, "band_gap_eV": 1.02, "least_direct_gap_eV": 1.02, "magnetic_order": "none"}, "structure": {"cell": {"a": 4.263, "c": 30.432}, "sites": [["Bi", "6c", 0, 0, 0.3988], ["Se", "3a", 0, 0, 0], ["Se", "6c", 0, 0, 0.2175]], "relaxed_in": "LAK", "starting_structure": "a measured one from the Crystallography Open Database", "before_relaxation": {"space_group": "R-3m", "cell": {"a": 4.143, "c": 28.636}, "sites": [["Bi", "6c", 0, 0, 0.4008], ["Se", "3a", 0, 0, 0], ["Se", "6c", 0, 0, 0.2117]]}}, "measured": ["Measured at an unlisted temperature: a = 4.143 Å and c = 28.636 Å (Nakajima, Journal of Physics and Chemistry of Solids, 1963; COD 9011965). The relaxed volume is 12.5% larger. In the measured cell, the relaxed fractional coordinates put every atom within 0.17 Å of its measured place."], "notes_on_the_results": {"notes": ["Relaxed Bi₂Se₃: space group R-3m, 5 atoms in the primitive cell, 31.93 Å³ per atom, 6.81 g/cm³", "Neighbours: Bi has 6 Se (3 at 2.90 and 3 at 3.17 Å) [BiSe₆ octahedron, angles 85 to 95°]. Se1 has 6 Bi at 3.17 Å. Se2 has 3 Bi at 2.90 Å.", "The strongest bonds, judged by their lengths, form layers, and the shortest contact between those is Se–Se at 3.95 Å.", "Formation energy: −0.336 eV per atom, from rhombohedral Bi (space group R-3m) and trigonal Se (space group P3_121).", "Magnetism: no moments survive from a start with parallel spins.", "Band gap (LAK): 1.02 eV, direct, at Γ. Spin–orbit coupling, which is left out, may narrow or close this gap. In our tests on 266 insulators with bismuth, pooled over methods from PBE and r²SCAN to hybrids and G₀W₀, it took 0.45 eV off the gap in the median, and up to 1.7."]}, "run_times": {"this_calculation": ["VASP, LAK single point (5 atoms, 49 k-points, spin-polarised, light settings): 61 s on 4 vCPUs (AMD EPYC).", "The learned potential PET-OMat, finite-difference Hessian to precondition DFT's relaxation, 2 runs (5 atoms): 8 to 9 s each on 4 vCPUs.", "VASP, LAK relaxation, 2 runs (5 atoms): 4.5 min (121 k-points, 4 steps) and 5.2 min (100 k-points, 5 steps) on 4 vCPUs (AMD EPYC).", "VASP, LAK single point with band energies (5 atoms, 64 k-points, bands at 62 k-points): 4.3 min on 4 vCPUs (AMD EPYC).", "Together these used 61 vCPU-minutes."]}}